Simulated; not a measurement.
{"formula": "Tl2YNpO6", "space_group": "Fm-3m", "property": "Mössbauer parameters", "of": {"nucleus": "237Np"}, "method": {"name": "r²SCAN", "program": "dft", "known_error": "In our tests its isomer shifts missed 6 measured ones by 6 mm/s on average, of a range of 92."}, "notes": ["The parameters are for atoms at rest. They are calculated with harder PAW data than usual. Velocities are for the γ ray of 59.54 keV.", "The isomer shift is against NpAl₂, from the density at the nucleus by a straight line that is fitted to the measured shifts of 6 sites. So few sites, of which only one is in a metal, make the known error itself unsure. The one of Np(VI) was missed by 16 mm/s when it was left out of the fit.", "The values leave out spin–orbit coupling.", "The remaining notes are on the crystal's structure and ground state.", "The ground state's two gaps alone don't show whether spin–orbit coupling has inverted the bands.", "Where empty 5f levels set the gap, that in r²SCAN can be far narrower than a hybrid functional's, and we haven't tested it against measurement.", "With spin–orbit coupling a gap in r²SCAN is usually too narrow, unless the bands are inverted, so it needn't be nearer the real one than the gap without."], "values": {"sites": {"Np": {"isomer_shift_mm_per_s": -83, "quadrupole_coupling_mm_per_s": 0}}}, "structure": {"cell": {"a": 8.594}, "sites": [["Tl", "8c", 0.25, 0.25, 0.25], ["Y", "4a", 0, 0, 0], ["Np", "4b", 0.5, 0.5, 0.5], ["O", "24e", 0.2646, 0, 0]], "relaxed_in": "r²SCAN", "starting_structure": "a calculated one from the Alexandria database"}, "ground_state": {"method": "r²SCAN", "program": "dft", "energy_above_hull_meV_per_atom": 86, "magnetic_order": "none"}, "run_times": {"this_property": ["r²SCAN single point with electric field gradients (10 atoms, 6×6×6 k-mesh, 800 eV cutoff): 14 s on 4 vCPUs (Intel Xeon)."]}}